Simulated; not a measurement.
{"formula": "Cs2KMnF6", "space_group": "I4/mmm", "property": "relaxed structure and ground state", "method": {"name": "r²SCAN+D4", "program": "dft", "in_general": "The crystal is relaxed with density functional theory in a plane-wave PAW code, using r²SCAN+D4, with spin. That is r²SCAN, a meta-GGA functional, with the D4 correction for dispersion forces. DFT starts from a learned potential's guess (PET-MAD or PET-OMat) where that lies near the starting structure, and from the starting structure too where the guess goes far. A few collinear magnetic orders are tried wherever a moment survives, and the relaxation keeps the starting symmetry unless such an order lowers it. All this is at 0 K, for perfectly ordered crystals, without zero-point energy, spin–orbit coupling or a Hubbard U. D4 adds an attraction between pairs of atoms, whose strength goes by their elements, their numbers of neighbours and their estimated charges, and a term for triples. For many elements the pairs' strength can change abruptly with the number of neighbours, which put steps of up to 40 meV per atom in the energies of their measured crystals as we scaled the cells. Such steps turned up with Be, Na, Mg, K, Ca, Cr, Mn, Fe, Co, Ni, Rb, Sr, Tc, Ru, Pd, In, Sn, Cs, Ba, Eu, Re, Os, Tl and Pb, though seldom with some of them. Smaller ones, of up to about 7 meV per atom, also turned up with some of the other elements, most often Mo and W."}, "notes": ["The dispersion term of r²SCAN+D4 can change abruptly with an atom's number of neighbours. As we scaled measured crystals' cells, this put steps of up to 12 meV per atom in the energies of some with K, and of up to 36 meV per atom in the energies of some with Mn, and of up to 5 meV per atom in the energies of some with Cs. We didn't check this crystal or its elements' references for such a step. One could make its cell and energy wrong."], "caution": "Some of these results are doubtful; see the notes after them.", "structure": {"cell": {"a": 6.27, "c": 9.31}, "sites": [["Cs", "4d", 0, 0.5, 0.25], ["K", "2a", 0, 0, 0], ["Mn", "2b", 0, 0, 0.5], ["F", "4e", 0, 0, 0.274], ["F", "8h", 0.2893, 0.2893, 0]], "relaxed_in": "r²SCAN+D4", "starting_structure": "a calculated one from the Materials Project", "before_relaxation": {"space_group": "Fm-3m", "cell": {"a": 9.218}, "sites": [["Cs", "8c", 0.25, 0.25, 0.25], ["K", "4a", 0, 0, 0], ["Mn", "4b", 0.5, 0.5, 0.5], ["F", "24e", 0.2842, 0, 0]]}}, "values": {"volume_Å3_per_atom": 18.3, "density_g_per_cm3": 4.3, "formation_energy_eV_per_atom": -3.061, "band_gap_eV": 1.19, "least_direct_gap_eV": 1.21, "magnetic_order": "ferromagnetic", "net_spin_moment_μB_per_formula_unit": 4.0, "largest_atomic_spin_moment_μB": 3.26}, "notes_on_the_results": {"notes": ["Relaxed Cs₂KMnF₆: space group I4/mmm, 10 atoms in the primitive cell, 18.30 Å³ per atom, 4.30 g/cm³", "The crystal began in space group Fm-3m with 10 atoms in the primitive cell, and lost some of that symmetry.", "Neighbours: Cs has 12 F (4 at 3.14 and 8 at 3.23 Å) [distorted CsF₁₂ cuboctahedron]. K has 6 F (2 at 2.55 and 4 at 2.57 Å) [KF₆ octahedron]. Mn has 6 F (4 at 1.87 and 2 at 2.10 Å) [MnF₆ octahedron, uneven bonds]. F1 has 1 Mn at 2.10 Å, 1 K at 2.55 Å and 4 Cs at 3.14 Å. F2 has 1 Mn at 1.87 Å, 1 K at 2.57 Å and 4 Cs at 3.23 Å. The shortest Cs–K distance is 3.90 Å and Cs–Mn 3.90 Å.", "Formation energy: −3.061 eV per atom, from bcc Cs (space group Im-3m), bcc K (space group Im-3m), antiferromagnetic δ-Mn (space group Im-3m, not its usual form) and F₂ molecules.", "Magnetism: undecided, since the lowest states are too close to rank with confidence. One has opposed spins and no net moment, and the results here are for another, which is ferromagnetic, with a net moment of 4.00 μB per formula unit (μ₀M = 0.255 T). The moments within atomic spheres, whose radii are about 0.4 of each atom's shortest bond and so grow with it, are Mn 3.26, F1 0.07 μB.", "This is the lowest state found from seven collinear starts. On the structure to which parallel spins first relaxed, rougher runs with fewer k-points give the states these energies in meV per Mn, by the share of Mn–Mn pairs that are opposed: 2/3 at 6.36 Å, −35; parallel, 0; half at 6.36 Å, +15.3. With each relaxed and with the full k-points, the best other state lies within 0.1 meV per Mn of it. In the list, the states at 0 and +15.3 are metals.", "Parallel spins gain 292 meV per Mn on leaving the crystal's symmetry, under which the electrons share a degenerate level's orbitals equally. That comes from filling some of those orbitals rather than others, together with the distortion, and mostly from the filling if the atoms hardly move.", "The list is from before parallel spins gained 292 meV per Mn, so its differences hold much of that gain, and aren't couplings of the spins.", "Band gap (r²SCAN+D4): 1.19 eV, indirect, from the zone-boundary point k = (0.5, 0, 0.5) to the zone-boundary point k = (0.5, 0.5, 0.5). Both edges belong to the majority spin. The least direct gap within one spin is 1.21 eV, at the zone-boundary point k = (0.5, 0.5, 0.5). Here k is in the reciprocal axes of the conventional cell."]}, "run_times": {"this_calculation": ["The learned potential PET-OMat, first guess at the structure, which DFT may not use (10 atoms): 10 s on 4 vCPUs (Intel Xeon).", "r²SCAN+D4 single point, 14 runs (spin-polarised): from 4 s (10 atoms, 4×4×4 k-mesh) to 18 s (20 atoms, 64 k-points, light settings) on 4 vCPUs, summing to 2.2 min.", "r²SCAN+D4 single point, 2 runs (20 atoms, 100 k-points, spin-polarised): 7 to 8 s each on 16 vCPUs.", "r²SCAN+D4 relaxation, 3 runs (spin-polarised): from 7 s (10 atoms, 5×5×5 k-mesh, 8 steps) to 12 s (20 atoms, 64 k-points, 9 steps) on 16 vCPUs (AMD EPYC), summing to 27 s.", "r²SCAN+D4 single point with band energies (10 atoms, 200 k-points, bands at 61 k-points, spin-polarised): 8 s on 16 vCPUs (AMD EPYC).", "r²SCAN+D4 single point with band energies, 2 runs (10 atoms, 200 k-points, spin-polarised): 9 s (bands at 7 k-points) and 24 s (bands at 36 k-points) on 4 vCPUs.", "Together these used 25 vCPU-minutes."]}}